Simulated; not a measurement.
{"property": "nucleation of a metal on a surface: a small cluster, flat against heaped", "metal": "Mn", "atoms": 5, "substrate": "Si(111), with one CH₃ on each top Si atom", "series": ["Mn clusters on Si(111), with one CH₃ on each top Si atom, by the number of atoms", "Clusters of 5 atoms on Si(111), with one CH₃ on each top Si atom, by the metal", "Clusters of 5 Mn atoms, by the substrate"], "slab": "The slab was cut from the bulk crystal, with 3 bilayers and an H-capped back. The lowest bilayer and its H are held. Its cell has 99 atoms. A cluster on top may be only metastable, and bindings can't be compared between metals here.", "method": "Plane-wave PAW DFT, with a dipole correction, a 2×2 k-mesh and 0.03 eV of Gaussian smearing, from which the energies are extrapolated to none. r²SCAN+rVV10 (cutoff 510 eV) chose the structures. PBEsol (510 eV) and rev-vdW-DF2 (510 eV) relaxed those again wherever they give a value, with no wider search. All are on r²SCAN+rVV10's lattice. In the DFT code each final energy had a search for lower electronic states with collinear spins, which doesn't try every magnetic order. There is no spin–orbit, zero-point or thermal term, and no vibrations were calculated. The free atom is in each method's lowest state, which needn't be the real atom's.", "search": "The learned potentials PET-MAD-S v1.6.0 and PET-OMat-S v1.0.0 (with D3) and a third one relaxed 582 random, grown and altered starts, some of them as deep as the lone adatom, and any that split or came within 4.3 Å of its periodic image was dropped. r²SCAN+rVV10 at 450 eV on a 1×1 k-mesh shifted off Γ began to relax 33 of their low structures, and went on with 18, of which 10 had the full settings. A potential also chose some of the relaxations' steps, but every structure here ends on DFT's own forces (at most 0.06 eV/Å, or 0.08 in the other relaxed methods). The lone adatom was relaxed from a structure that another search had found.", "definitions": "A cluster is heaped if an atom sits on top of others, or stands over 1.2 Å above one and clearly further from the slab, so an upright one counts. Any other is called flat, and can be tilted, puckered or even three-dimensional. Either may be a saddle. One under which a bond of the slab has parted counts apart, as reacted. Reactions, alloying and defects weren't searched for. But for their difference, the energies are of the lower of flat and heaped, and a positive binding is a gain.", "known_errors": "This method missed our own marks against measurements. In r²SCAN+rVV10, dimers' binding on metals had a median error of 47% (0.09 eV; always guessing the measured median gives 34%), too strong in 6 of 14, with the right sign in 10 of 11 changes over 0.1 eV. Lone atoms' binding, nearly all on metals, had a median error of 26% (0.53 eV; always guessing the measured median gives 15%), too strong in 21 of 26, with the right sign in 48 of 62 changes over 0.1 eV. Whether the flat cluster of six is the lower gave the observed wetting in 50 of 59 pairs, and wrongly said 'wets' in 9 and 'does not wet' in 0, while guessing that metals alone are wetted gets 50. No nitride, silica or passivated face was among these. A search of twice the effort from another seed, on 25 random pairs of this sort, ended over 0.1 eV lower for 8 of 129 structures and as much higher for 1 (by at most 1.2 eV, or 11% of that one's binding against free atoms). It found 6 forms that the first hadn't, and missed 3. With a denser mesh (and a metal one layer thicker) or a wider sheet, the binding per atom of 12 clusters of four against free atoms moved by at most 0.09 eV (2%). Heaped less flat moved by at most 0.11 eV (10% of its mean size), but for one case whose new search missed the lowest heap, by 2.0 eV.", "doubts": ["Some of these results are doubtful; see the notes after them."], "note": "Its flat form's atoms differ in height by 1.7 Å, so that form isn't a level layer.", "energies_eV": {"heaped less flat, for the whole cluster (positive if flat is lower)": {"r²SCAN+rVV10": 3.9, "PBEsol": 9.41, "rev-vdW-DF2": 6.52}, "binding per atom, against lone adatoms": {"r²SCAN+rVV10": 0.37, "PBEsol": 0.64, "rev-vdW-DF2": 0.66}, "binding of the last atom, against a lone adatom": {"r²SCAN+rVV10": 0.36, "PBEsol": 1.1, "rev-vdW-DF2": 1.15}, "binding per atom, against free atoms": {"r²SCAN+rVV10": 2.05, "PBEsol": 3.63, "rev-vdW-DF2": 2.65}, "binding against two clusters, of 3 and 2 atoms": {"r²SCAN+rVV10": 0.67, "PBEsol": 1.79, "rev-vdW-DF2": 1.89}}, "agreement_on_the_sign": {"heaped less flat, for the whole cluster (positive if flat is lower)": "all 3 methods agree", "binding per atom, against lone adatoms": "all 3 methods agree"}, "changes_of_form": ["The methods' values for the heaped cluster are of unlike magnetic states, whose atoms' moments sum to 22.9 μB in r²SCAN+rVV10, 3.0 μB in PBEsol and 13.1 μB in rev-vdW-DF2."], "reacted_over_the_lowest_intact_in_r²SCAN+rVV10_eV": -0.45, "structures_in_r²SCAN+rVV10": {"surface_cell_ang": [[11.53, 0.0], [-5.77, 9.99]], "flat": {"shape": "three-dimensional", "raised_atoms": 0, "distances_between_neighbours_ang": [2.48, 2.5, 2.54, 3.08], "each_atom's_nearest_in_the_slab_ang": ["Si 2.42, Si 2.44, Si 2.47, Si 2.49, Si 2.50, Si 2.57", "Si 2.33, Si 2.41, Si 2.42, Si 2.45, Si 2.60, Si 2.60", "Si 2.37, Si 2.38, Si 2.38, Si 2.42, Si 2.51, Si 2.53", "Si 2.33, Si 2.40, Si 2.41, Si 2.51, Si 2.55, Si 2.62", "Si 2.25, Si 2.40, Si 2.41, Si 2.44, Si 2.44, Si 2.47"], "heights_over_the_clean_slab's_highest_atom_but_H_ang": [-3.34, -4.36, -3.0, -4.51, -4.67], "largest_move_of_a_slab_atom_but_H_ang": 0.7, "atoms'_Hirshfeld_moments_muB": [2.7, 2.6, -2.2, -2.7, -2.3], "moment_of_the_cell_muB": -2.0, "work_function_eV": 2.99, "binding_within_the_cluster_lifted_off_and_frozen_eV": 3.5, "binding_of_that_frozen_cluster_to_the_slab_eV": 6.77, "distance_to_its_periodic_image_ang": 6.4, "atoms_from_its_middle_ang": ["Mn 2.92 -0.17 0.63", "Mn 1.19 1.30 -0.38", "Mn -1.08 -0.28 0.98", "Mn -2.51 1.19 -0.53", "Mn -0.53 -2.05 -0.69"], "nearest_slab_atoms_ang": ["Si 1.41 -1.00 -1.14", "Si -0.66 2.46 -1.18", "Si 0.92 -1.53 1.20", "Si -0.83 2.08 1.17", "Si -3.08 -1.40 1.65", "Si -4.60 2.24 -1.07", "Si -2.77 -1.20 -0.66", "Si 1.03 0.77 1.96", "Si -0.70 -4.43 -1.00", "Si -2.83 0.89 2.18", "Si 3.06 2.18 1.20", "Si 4.99 -1.25 1.33", "Si -0.67 0.10 -1.84", "Si 3.30 2.29 -1.12", "Si 1.25 -3.29 -1.87", "Si -1.01 -2.39 2.32", "Si 3.36 0.07 -1.88", "Si 1.36 3.42 -1.88", "Si 2.95 -2.34 2.07", "Si -4.45 0.01 -1.83", "Si -2.67 3.43 -1.89", "Si -2.59 -3.26 -1.83", "Si 4.95 1.01 2.04", "Si -4.64 2.11 1.28", "Si 5.19 -1.14 -1.02", "Si -0.84 -4.53 1.36"]}, "heaped": {"shape": "three-dimensional", "raised_atoms": 4, "distances_between_neighbours_ang": [2.57, 2.64, 2.64, 2.64, 2.65, 2.65, 2.7, 2.7, 2.87], "each_atom's_nearest_in_the_slab_ang": ["H 4.44", "H 2.26, H 2.32, H 2.35, C 2.41", "H 6.05", "H 3.59", "H 4.22"], "heights_over_the_clean_slab's_highest_atom_but_H_ang": [4.68, 2.34, 6.28, 3.72, 4.4], "largest_move_of_a_slab_atom_but_H_ang": 0.08, "bader_charge_e": 0.06, "atoms'_Hirshfeld_moments_muB": [4.7, 4.2, 4.8, 4.5, 4.7], "moment_of_the_cell_muB": 23.0, "highest_filled_and_lowest_empty_level_on_the_mesh_from_the_vacuum_eV": [-3.57, -3.41], "binding_within_the_cluster_lifted_off_and_frozen_eV": 5.82, "binding_of_that_frozen_cluster_to_the_slab_eV": 0.55, "distance_to_its_periodic_image_ang": 9.0, "atoms_from_its_middle_ang": ["Mn -0.85 1.31 0.40", "Mn -0.80 0.10 -1.95", "Mn 0.81 -0.10 2.00", "Mn 1.36 0.22 -0.56", "Mn -0.51 -1.53 0.12"], "nearest_slab_atoms_ang": ["H 0.11 -0.08 -4.01", "H -1.32 1.03 -4.01", "H -1.56 -0.76 -4.00", "C -0.93 0.06 -4.35", "H 0.41 2.59 -3.86"]}, "reacted": {"shape": "three-dimensional", "distances_between_neighbours_ang": [2.58, 2.58, 2.65, 2.65, 2.77], "each_atom's_nearest_in_the_slab_ang": ["Si 2.31, Si 2.36, Si 2.36, Si 2.37, Si 2.39, Si 2.40", "Si 2.35, Si 2.40, Si 2.50, Si 2.56, Si 2.62, Si 2.63", "Si 2.40, Si 2.43, Si 2.47, Si 2.62, Si 2.65, Si 2.69", "Si 2.35, Si 2.40, Si 2.50, Si 2.57, Si 2.62, Si 2.64", "Si 2.40, Si 2.43, Si 2.47, Si 2.62, Si 2.65, Si 2.68"], "heights_over_the_clean_slab's_highest_atom_but_H_ang": [-3.79, -4.33, -3.17, -4.31, -3.16], "slab_bonds_parted": {"Si–Si": 1}, "largest_move_of_a_slab_atom_but_H_ang": 0.87, "atoms'_Hirshfeld_moments_muB": [2.2, 2.7, 3.1, 2.7, 3.1], "moment_of_the_cell_muB": 15.0, "highest_filled_and_lowest_empty_level_on_the_mesh_from_the_vacuum_eV": [-3.32, -3.2], "distance_to_its_periodic_image_ang": 7.5, "atoms_from_its_middle_ang": ["Mn 0.00 -2.27 -0.04", "Mn 1.94 -0.55 -0.58", "Mn 1.39 1.68 0.58", "Mn -1.95 -0.55 -0.56", "Mn -1.38 1.68 0.59"], "nearest_slab_atoms_ang": ["Si 0.00 -1.35 -2.16", "Si 1.88 -2.75 -1.39", "Si -1.88 -2.76 -1.38", "Si 0.01 -3.57 1.94", "Si 2.00 -2.31 1.28", "Si 0.01 -0.19 1.17", "Si -2.00 -2.32 1.30", "Si 3.89 0.69 -1.26", "Si -3.89 0.68 -1.27", "Si 0.00 3.12 1.98", "Si 0.00 0.85 -1.28", "Si 3.83 -1.58 -2.08", "Si 1.93 4.19 1.11", "Si -1.93 4.19 1.11", "Si -3.83 -1.58 -2.08", "Si -3.81 0.80 1.14", "Si 3.83 0.80 1.15", "Si -2.04 -0.23 2.35", "Si 2.05 -0.23 2.35", "Si 1.97 1.82 -2.08", "Si -1.97 1.82 -2.08", "Si 1.90 4.03 -1.24", "Si -1.90 4.03 -1.24", "Si -3.85 3.05 1.86", "Si 3.86 3.06 1.87"]}}, "lone_adatom": {"binding_against_the_free_atom_eV": {"r²SCAN+rVV10": 1.69, "PBEsol": 3.0, "rev-vdW-DF2": 1.99}, "in_r²SCAN+rVV10": {"each_atom's_nearest_in_the_slab_ang": ["Si 2.39, Si 2.41, Si 2.41, Si 2.45, Si 2.67, Si 2.67"], "heights_over_the_clean_slab's_highest_atom_but_H_ang": [-3.45], "largest_move_of_a_slab_atom_but_H_ang": 0.12, "atoms'_Hirshfeld_moments_muB": [2.9], "moment_of_the_cell_muB": 3.0, "work_function_eV": 2.95}}, "free_atom's_unpaired_electrons": {"r²SCAN+rVV10": 5.0, "PBEsol": 5.0, "rev-vdW-DF2": 5.0, "HSE06+D3(BJ)": 5.0}, "clean_slab_in_r²SCAN+rVV10": {"band_edges_from_the_vacuum_on_a_3x3_mesh_through_Gamma_eV": [-3.96, -2.72]}, "other_runs": "Those of the lone adatom, the clean slab and the other references are in this pair's record of two atoms, and each smaller cluster's in its own.", "notes_on_the_results": {"doubts": ["The lone adatom lies 3.5 Å below the slab's highest atom but H, and so in the surface or a hollow of it.", "An atom of the flat cluster of 4 lies 4.4 Å below the slab's highest atom but H, and so in the surface or a hollow of it.", "Under the flat cluster, a slab atom over 4.5 Å away moved by 0.6 Å, so its energy may include a change of the surface itself.", "An atom of the flat cluster lies 4.7 Å below the slab's highest atom but H, and so in the surface or a hollow of it.", "The cluster that the energies use lies wholly beneath the slab's top layer, so they say nothing of how the metal binds to this surface or wets it.", "The flat cluster lies down in the surface or beneath it, and the heaped one higher, so heaped less flat compares two places, and isn't a preference of shape.", "With 3, 4 and 5 Mn a reacted structure lies lower in r²SCAN+rVV10, so the intact ones that the energies use are only metastable.", "The program questioned the state or energy of the lone adatom in HSE06+D3(BJ) (excitonic_instability) and the flat cluster in r²SCAN+rVV10 (unconfirmed_state)."]}, "run_times": ["relaxations with a learned potential, and not DFT, 5 runs (104 atoms): 1 to 14 s each on one shared H100.", "search for a cluster's structures on the learned potential PET-MAD-S v1.6.0 (104 atoms): 1,048 s on 8 vCPUs (AMD EPYC).", "search for a cluster's structures on the learned potential PET-OMat-S v1.0.0 (104 atoms): 853 s on 8 vCPUs (AMD EPYC).", "r²SCAN+rVV10 points of a first look at a cluster, in the DFT code, 6 runs (104 atoms): 135 to 663 s each on 8 vCPUs (AMD EPYC, Intel Xeon).", "r²SCAN+rVV10 points of a first look at a cluster (first steps chosen on PET-MAD-S v1.6.0, corrected to them), in the DFT code, 6 runs (104 atoms): 209 to 452 s each on 8 vCPUs (AMD EPYC, AMD EPYC 9755, Intel Xeon).", "r²SCAN+rVV10 points of a first look at a cluster (first steps chosen on PET-OMat-S v1.0.0, corrected to them), in the DFT code, 7 runs (104 atoms): 177 to 602 s each on 8 vCPUs (AMD EPYC, AMD EPYC 9755, Intel Xeon).", "r²SCAN+rVV10 points that relax a cluster, in the DFT code, 5 runs (104 atoms): 31 to 192 s each on 8 vCPUs (AMD EPYC, Intel Xeon).", "r²SCAN+rVV10 points that relax a cluster (first steps chosen on PET-OMat-S v1.0.0, corrected to them), in the DFT code, 4 runs (104 atoms): 74 to 2,408 s each on 8 vCPUs (Intel Xeon).", "r²SCAN+rVV10 points that relax a cluster, with the search for lower states, in the DFT code, 5 runs (104 atoms): 1,046 to 4,714 s each on 16 vCPUs (AMD EPYC, Intel Xeon).", "r²SCAN+rVV10 points that relax a cluster, with the search for lower states (first steps chosen on PET-OMat-S v1.0.0, corrected to them), in the DFT code (104 atoms): 512 s on 16 vCPUs (AMD EPYC).", "search for a cluster's structures at the lone adatom's depth, on the learned potential PET-MAD-S v1.6.0, 4 runs (104 atoms): 254 to 409 s each on 16 vCPUs (AMD EPYC).", "search for a cluster's structures at the lone adatom's depth, on the learned potential PET-OMat-S v1.0.0, 4 runs (104 atoms): 174 to 314 s each on 16 vCPUs (AMD EPYC, Intel Xeon).", "r²SCAN+rVV10 points that relax a cluster (first steps chosen on PET-MAD-S v1.6.0, corrected to them), in the DFT code (104 atoms): 970 s on 8 vCPUs (Intel Xeon).", "r²SCAN+rVV10 points that relax a cluster, with the search for lower states (first steps chosen on PET-MAD-S v1.6.0, corrected to them), in the DFT code (104 atoms): 1,709 s on 16 vCPUs (AMD EPYC).", "r²SCAN+rVV10 points of a first look at a cluster (first steps chosen on PET-MAD-S v1.6.0, corrected to them), in the DFT code, 6 runs (104 atoms): 21 to 49 s each on one H100.", "r²SCAN+rVV10 points of a first look at a cluster (first steps chosen on PET-OMat-S v1.0.0, corrected to them), in the DFT code, 8 runs (104 atoms): 20 to 42 s each on one H100.", "r²SCAN+rVV10 points that relax a cluster (first steps chosen on PET-OMat-S v1.0.0, corrected to them), in the DFT code, 6 runs (104 atoms): 18 to 52 s each on one H100.", "r²SCAN+rVV10 points that relax a cluster (first steps chosen on PET-MAD-S v1.6.0, corrected to them), in the DFT code, 2 runs (104 atoms): 33 to 65 s each on one H100.", "r²SCAN+rVV10 points that relax a cluster, with the search for lower states (first steps chosen on PET-OMat-S v1.0.0, corrected to them), in the DFT code, 4 runs (104 atoms): 46 to 140 s each on one H100.", "r²SCAN+rVV10 points that relax a cluster, with the search for lower states (first steps chosen on PET-MAD-S v1.6.0, corrected to them), in the DFT code (104 atoms): 102 s on one H100.", "PBEsol points that relax a cluster, with the search for lower states (first steps chosen on PET-MAD-S v1.6.0, corrected to them), in the DFT code (104 atoms): 46 s on one H100.", "rev-vdW-DF2 points that relax a cluster, with the search for lower states (first steps chosen on PET-MAD-S v1.6.0, corrected to them), in the DFT code (104 atoms): 60 s on one H100.", "r²SCAN+rVV10 single points of a cluster lifted off its slab, with the search for lower states, in the DFT code (5 atoms): 26 s on one H100.", "PBEsol points that relax a cluster, with the search for lower states (first steps chosen on PET-OMat-S v1.0.0, corrected to them), in the DFT code (104 atoms): 1,380 s on 16 vCPUs (Intel Xeon).", "PBEsol points that relax a cluster, with the search for lower states, in the DFT code (104 atoms): 479 s on 16 vCPUs (AMD EPYC).", "rev-vdW-DF2 points that relax a cluster, with the search for lower states (first steps chosen on PET-OMat-S v1.0.0, corrected to them), in the DFT code (104 atoms): 1,958 s on 16 vCPUs (Intel Xeon).", "r²SCAN+rVV10 single points of a cluster lifted off its slab, with the search for lower states, in the DFT code (5 atoms): 369 s on 8 vCPUs (AMD EPYC 9755)."]}